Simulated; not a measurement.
{"formula": "Sc3RuCu2", "space_group": "Cmmm", "property": "Bader charges", "method": {"name": "r²SCAN, with Bader's analysis of the density", "program": "our DFT code", "known_error": "In our tests on over 100 crystals, our DFT code's and VASP's mean charges of an element differed by 0.01 e in the median, and by about 0.3 e at most, in perchlorates, where our DFT code's match a calculation with all the electrons."}, "notes": ["Sites are numbered by element in the order of the structure's list, and are given only where an element's atoms differ by 0.05 e or more.", "A Bader charge is not an oxidation state: in a salt it's usually smaller, and in an alloy it also counts how the atoms share the space.", "Our own script averages the atoms' charges, and gives any maximum of the density on a bond between two like atoms of a non-metal or metalloid to those atoms.", "Electrons between the atoms, as in an electride, count as an atom's unless the density has a maximum there."], "values": {"mean_charges_e": {"Sc": 1.49, "Ru": -1.89, "Cu": -1.3}, "charges_of_unlike_sites_e": {"Cu1": -1.2, "Cu2": -1.42, "Cu3": -1.28}, "mean_basin_volumes_Å3": {"Sc": 11.0, "Ru": 25.2, "Cu": 21.2}}, "structure": {"cell": {"a": 4.559, "b": 13.65, "c": 6.463}, "sites": [["Sc", "4k", 0, 0, 0.245], ["Sc", "8n", 0, 0.3311, 0.243], ["Ru", "4i", 0, 0.1651, 0], ["Cu", "2b", 0.5, 0, 0], ["Cu", "2c", 0.5, 0, 0.5], ["Cu", "4j", 0, 0.166, 0.5]], "relaxed_in": "r²SCAN", "starting_structure": "a calculated one from the Alexandria database"}, "ground_state": {"method": "r²SCAN", "program": "our DFT code", "energy_above_hull_meV_per_atom": 12, "magnetic_order": "none"}, "notes_on_the_results": {"notes": ["The remaining notes are on the crystal's structure and ground state.", "The crystal lies 12 meV per atom above another structure of this formula, one from OQMD in space group P4/mmm."]}, "run_times": {"this_property": ["Our DFT code, r²SCAN single point with Bader charges (12 atoms, 432 k-points): 2.1 min on 4 vCPUs (Intel Xeon)."]}}